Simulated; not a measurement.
{"material": "amorphous Zr₇₉B₁₃Si₈", "nominal_atomic_percent": {"B": 13.0, "Si": 8.0, "Zr": 79.0}, "how_its_cells_were_made": "The learned potential PET-MAD-S 1.6 cooled 6 melts of about 100 atoms (starting temperature 3700 to 4200 K) at 100 to 110 K/ps, with its pressure corrected to DFT's, to 45% of their starting temperature, and then to 300 K in a few ps. VASP, in r²SCAN at one k-point, without spin, then relaxed each glass's atoms and volume at 0 K. So fast a quench leaves more disorder than a real glass has, and the composition may really crystallise or unmix.", "cells": 6, "density": {"method": "The volume that VASP's r²SCAN gave after the learned potential's quench.", "known_error": "Against 31 measured amorphous metals it was 3% high on average, and its root-mean-square error in a change was 9%.", "g_per_cm3": 6.19}, "resistivity": {"method": "Calculated by the Kubo–Greenwood formula, in r²SCAN without spin, by our plane-wave PAW DFT code, at 500 eV on a shifted 3×3×3 mesh. The formula's delta function is broadened to a half-width of 0.1 eV at 1/e of its height. The cells' conductivities are averaged over the axes and then over the cells. The structure is VASP's relaxed one, with no thermal motion, so the temperature enters only by the Fermi function. Spin–orbit coupling, localisation beyond the cell, and a real sample's impurities, voids and surfaces are left out.", "known_error": "It narrowly missed our bar on 93 measured amorphous metals with under 40% of Mn, Fe and Co. It was about 10% low on average, and the root-mean-square error of the logarithm was 26% (32% among films), against 53% for one constant. By a split made afterwards, the 71 that are based on transition metals give 21% against 28%, with 83% of clearly different pairs in the right order, where our bar is 85%. All ten that measure over 300 µΩ cm came out at 0.4 to 0.7 of that. Only one of the 93 held nitrogen, and none was a boride or phosphide of an early transition metal.", "numerical_tests": "In tests on other cells, a 4×4×4 mesh moved seven resistivities by −2 to +7%. In PBEsol, 200 atoms moved three glasses' by about 1%, and raised a better conductor's by 19%. Our own sum on VASP's matrix elements agreed within 3% in three cells, in r²SCAN and PBEsol.", "cautions": ["Some of these results are doubtful; see the notes after them."], "at_300_k_microohm_cm": 179.0, "its_standard_error_over_the_cells": 3.0, "by_cell_microohm_cm": {"1": 173.0, "2": 171.0, "3": 185.0, "4": 173.0, "5": 191.0, "6": 185.0}, "at_other_broadenings_microohm_cm": {"0.05 eV": 188.0, "0.2 eV": 172.0, "0.4 eV": 165.0}, "notes_on_the_results": {"cautions": ["In cells 3, 5 and 6, the program found no broadening at which the conductivity is level at 300 K.", "Among the checked alloys that were calculated at 100 to 200 µΩ cm, one constant did as well as this method (22%), so a small difference from another such alloy may not be real."]}}, "thermal_conductivity": {"method": "The electrons' part is from the same Kubo–Greenwood sums, in r²SCAN without spin, by our plane-wave PAW DFT code. The vibrations' part is by the harmonic theory of Allen and Feldman, in r²SCAN without spin, by our plane-wave PAW DFT code. That relaxed the atoms of cells 1 and 2 again, and found the force constants by perturbation theory, at 500 eV and Γ with the levels smeared by 0.2 eV. They were interpolated to 4×4×4 wavevectors, and the theory's delta function was given a standard deviation of 0.5 to 0.51 meV. The structure is frozen at every temperature. Anharmonicity and the long free paths of sound waves are left out.", "known_error": "It failed our check on 17 totals from laboratories, with a root-mean-square error of the logarithm of 44%, against 42% for a guess from one resistivity for all. Without one paper's three Fe–Sn films, whose values are indirect, those are 27 and 39%. By a split made afterwards, the seven non-magnetic ones, all bulk glasses of Zr or Pd, give 9 and 15%, but are too few to judge by. The electrons' part has the resistivity's error. In five non-magnetic glasses the vibrations' part was 0.4 to 0.8 of what the measured total leaves after the Wiedemann–Franz law. Only room temperature was compared.", "cautions": ["Some of these results are doubtful; see the notes after them."], "total_at_300_k_w_per_m_k": 4.69, "electrons_part_at_300_k_w_per_m_k": 4.15, "their_lorenz_number_v2_per_k2": 2.48e-08, "vibrations_part_at_300_k_w_per_m_k": 0.55, "total_by_temperature_w_per_m_k": {"100 K": 1.81, "150 K": 2.55, "200 K": 3.27, "250 K": 3.98, "300 K": 4.69, "400 K": 6.13, "500 K": 7.59, "600 K": 9.05}, "notes_on_the_results": {"cautions": ["In cell 2, some interpolated modes away from Γ are imaginary, and are left out."]}}, "thermopower": {"method": "The same Kubo–Greenwood sums, in r²SCAN without spin, by our plane-wave PAW DFT code.", "known_error": "It isn't converged in the mesh or the broadening, and halving or doubling that flipped its sign in about a third of 270 alloys. In three papers' nine glasses, eight of them based on Ca or Ga, its sign was right, and its root-mean-square error was 4 µV/K, against 6 for guessing zero. It didn't follow their changes with composition.", "at_300_k_microvolt_per_k": 1.3, "its_standard_error_over_the_cells": 0.5, "at_other_broadenings_microvolt_per_k": {"0.05 eV": 1.5, "0.2 eV": 1.3}}, "density_of_states": {"method": "Our sums over the same levels, in r²SCAN without spin, by our plane-wave PAW DFT code, each broadened by exp(−x²/s²) with s = 0.15 eV, and counting both spins.", "known_error": "It wasn't checked against measurements. A measured Sommerfeld coefficient is larger than the bare one, by the electrons' coupling to vibrations and spins.", "at_the_fermi_level_per_ev_and_atom": 0.89, "bare_sommerfeld_coefficient_mj_per_k2_and_mole_of_atoms": 2.1, "by_depth_below_the_fermi_level_per_ev_and_atom": {"0.5 eV": 1.09, "1 eV": 1.13, "1.5 eV": 1.08, "2 eV": 0.89, "2.5 eV": 0.7, "3 eV": 0.55, "3.5 eV": 0.46, "4 eV": 0.38, "4.5 eV": 0.17, "5 eV": 0.0, "5.5 eV": 0.09, "6 eV": 0.01, "6.5 eV": 0.07, "7 eV": 0.22, "7.5 eV": 0.03, "8 eV": 0.19}}, "thermodynamics": {"method": "Our harmonic sums over the modes of cells 1 and 2, in r²SCAN without spin, by our plane-wave PAW DFT code, at constant volume and with no part for electrons or spins.", "known_error": "They weren't checked against measurements. They leave out anharmonicity, expansion, the glass transition and the configurational entropy.", "heat_capacity_j_per_g_k": {"100 K": 0.202, "150 K": 0.25, "200 K": 0.276, "250 K": 0.292, "300 K": 0.302, "400 K": 0.313, "500 K": 0.318, "600 K": 0.321}, "vibrational_entropy_at_300_k_j_per_k_and_mole_of_atoms": 33.7, "zero_point_energy_mev_per_atom": 35.0}, "run_times": ["r²SCAN ground state and Kubo–Greenwood sums in our DFT code, 6 runs (97 to 103 atoms): 270 to 359 s each on 16 vCPUs (AMD EPYC).", "r²SCAN relaxation, perturbation theory and Allen–Feldman sums in our DFT code, 2 runs (97 to 103 atoms): 2,430 to 2,821 s each on 16 vCPUs (AMD EPYC)."]}